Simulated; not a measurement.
{"formula": "TiNBr", "space_group": "Pmmn", "property": "quasiparticle band gap", "method": {"name": "G₀W₀ from r²SCAN with the DFT code's correction for the incomplete basis, without phonons or spin–orbit coupling, but for the values that name the coupling", "program": "The DFT code, with the basis correction from", "known_error": "In our tests on 28 compounds of Ti, V or Cr, G₀W₀ from r²SCAN with the basis correction and the self-energy's diagonal alone missed 9 measured band gaps by 0.3 eV on average (by 6% in the median) and by 0.9 at worst, and was too wide in 7 and too narrow in 2. It lay from 0.27 eV below to 2.61 eV above the 19 measured optical gaps, which excitons can lower, and differed from them by 32% in the median. Spin–orbit coupling was included in 24 of those tests. We have no test on halides of early transition metals."}, "notes": ["For the gap with spin–orbit coupling, each band edge is moved as the coupling moves it in r²SCAN.", "Excitons absorb light below this gap: in our calculations on halides by 0.1 eV in a network with a narrow gap, as in PbI₂, and by 0.5 to 2.3 eV where the gap is wide or the complexes are separate, as in NaCl, LiF and Cs₂TiBr₆.", "Coordinates of k are in the reciprocal axes of the conventional cell."], "caution": "Some of these results are doubtful; see the notes after them.", "structure": {"origin_choice": 2, "cell": {"a": 3.354, "b": 3.913, "c": 8.333}, "sites": [["Ti", "2a", 0.25, 0.25, 0.0903], ["N", "2b", 0.25, 0.75, 0.041], ["Br", "2b", 0.25, 0.75, 0.6718]], "relaxed_in": "r²SCAN+rVV10", "starting_structure": "a measured one from the Crystallography Open Database"}, "values": {"band_gap_eV": 1.37, "gap_type": "direct, or nearly so", "valence_top_at": "near k = (0, 0, 0.27)", "conduction_bottom_at": "near k = (0, 0, 0.27)", "least_direct_gap_eV": 1.37, "numerical_error_eV": 0.26, "quasiparticle_weight_at_valence_top": 0.73, "quasiparticle_weight_at_conduction_bottom": 0.72, "gap_between_the_same_states_in_r²SCAN_eV": 0.9, "gap_between_the_same_states_with_bare_exchange_eV": 9.1, "band_gap_with_spin_orbit_eV": 1.38, "least_direct_gap_with_spin_orbit_eV": 1.38}, "ground_state": {"method": "r²SCAN+rVV10", "program": "dft", "energy_above_hull_meV_per_atom": 0, "band_gap_eV": 0.89, "magnetic_order": "none"}, "notes_on_the_results": {"notes": ["G₀W₀ starts from r²SCAN without rVV10, whose gap on this structure is 0.90 eV.", "Other k-points, in another valley or along a flat band, lie so near an edge in energy that whether the gap is direct is too close to tell.", "On 288 k-points, with the screening and the empty bands cut off at 100 eV, G₀W₀'s gap is an unconverged 1.36 eV between the final edge states. Extrapolating the mesh, from 140 and 288 points, changes that by −0.01 eV. The DFT code's own correction for the incomplete basis, taken from two further runs on that finer mesh, one without it and one with it and with the program's own choice of bands and screening cutoff, changes it by +0.02 eV. An edge lies between the mesh's points, where the correction is interpolated. The numerical error is about ±0.26 eV, mostly from the basis. The basis's share of that error isn't measured for this crystal, but is taken as 40% of the correction, and at least 0.25 eV.", "The compact d levels of Ti converge very slowly with the basis in GW, so where they form a band edge, the gap rests on the DFT code's correction for that basis, and may be off by a few tenths of an eV. Its accuracy isn't established for Ti, where the error may be larger.", "Spin–orbit coupling changes r²SCAN's gap by under 0.02 eV.", "As is usual, this G₀W₀ takes only the self-energy's diagonal, and linearises the quasiparticle equation. The weights Z are from the runs without the basis correction.", "The DFT code gives the quasiparticle levels and their correction for the basis, and our own scripts extrapolate them in k-points and interpolate them onto a denser mesh of k-points."]}, "run_times": {"this_property": ["G₀W₀@r²SCAN quasiparticle energies with their ground state (6 atoms, 64 k-points, 272 bands, 100 eV screening cutoff): 12 s on 4 vCPUs (AMD EPYC).", "G₀W₀@r²SCAN quasiparticle energies with their ground state, 2 runs (6 atoms, 272 bands, 100 eV screening cutoff): 17 s (140 k-points) and 24 s (288 k-points) on 16 vCPUs (AMD EPYC).", "r²SCAN+rVV10 single point with band energies, 3 runs (6 atoms, 210 k-points): from 4 s (bands at 47 k-points) to 6 s (bands at 64 k-points) on 4 vCPUs, summing to 14 s.", "G₀W₀@r²SCAN quasiparticle energies without the basis correction, with their ground state (6 atoms, 288 k-points, 272 bands, 100 eV screening cutoff): 2.7 min on 4 vCPUs (Intel Xeon).", "G₀W₀@r²SCAN quasiparticle energies with the basis correction, with their ground state (6 atoms, 288 k-points, 171 bands, 100 eV screening cutoff): 3.0 min on 4 vCPUs (Intel Xeon).", "r²SCAN single point, 2 runs (6 atoms): 5 s (336 k-points) and 7 s (80 k-points) on 4 vCPUs.", "r²SCAN single point with band energies, 3 runs (6 atoms, 210 k-points): from 4 s (bands at 12 k-points) to 13 s (bands at 219 k-points) on 4 vCPUs, summing to 21 s.", "r²SCAN+SOC single point with band energies (6 atoms, 144 k-points, with a search for the band edges over many further k-points): 10 s on 4 vCPUs (Intel Xeon 6975P-C).", "Together these used 38 vCPU-minutes."]}}